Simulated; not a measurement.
{"formula": "SrMgIrZn", "space_group": "R3m", "property": "plasma frequency and Fermi velocity", "method": {"name": "r²SCAN", "program": "The DFT code and BoltzTraP2 26.3.1", "known_error": "In our tests on 28 metals, its plasma frequencies missed the measured ones by 13% in the median and were mostly too high, most of all in the magnets Fe and FeSn, at 1.7 and 2.6 times the measured."}, "notes": ["BoltzTraP2 interpolated the bands from 638 irreducible k-points. The sums over the Fermi surface are at 300 K, without spin–orbit coupling. The plasma frequency is Drude's, unscreened. All electrons are taken to have one mean free path λ, which isn't calculated. Correlations that make electrons heavier are left out."], "values": {"plasma_frequency_eV": 3.81, "rms_fermi_velocity_1e5_m_per_s": 5.31, "resistivity_times_mean_free_path_1e-16_ohm_m2": 20.2, "lowest_plasma_frequency_eV": 2.78, "highest_plasma_frequency_eV": 4.23, "resistivity_times_mean_free_path_along_best_axis_1e-16_ohm_m2": 17.6, "resistivity_times_mean_free_path_along_worst_axis_1e-16_ohm_m2": 28.6}, "structure": {"cell": {"a": 4.421, "c": 16.77}, "sites": [["Sr", "3a", 0, 0, 0], ["Mg", "3a", 0, 0, 0.1885], ["Ir", "3a", 0, 0, 0.803], ["Zn", "3a", 0, 0, 0.4636]], "relaxed_in": "r²SCAN", "starting_structure": "a calculated one from the Alexandria database"}, "ground_state": {"method": "r²SCAN", "program": "dft", "energy_above_hull_meV_per_atom": 87, "magnetic_order": "none"}, "notes_on_the_results": {"notes": ["The plasma frequency is 4.23 eV in the ab plane and 2.78 along c, with a root mean square of 3.81. On their own k-mesh, these sums have 0.47 states per eV and atom at the Fermi level.", "The resistivity times λ is 17.6 × 10⁻¹⁶ Ω m² in the ab plane and 28.6 along c, with a harmonic mean of 20.2."]}, "run_times": {"this_property": ["r²SCAN single point with band energies, 4 runs (4 atoms, 675 k-points): from 13 s (bands at 98 k-points) to 23 s (bands at 320 k-points) on 4 vCPUs (AMD EPYC), summing to 79 s.", "r²SCAN single point with band energies (4 atoms, 675 k-points, bands at 638 k-points): 9 s on 16 vCPUs (AMD EPYC).", "BoltzTraP2, band interpolation and Boltzmann transport, 3 runs (4 atoms, 3 bands): from 7 s (98 irreducible k-points) to 7 s (638 irreducible k-points) on 4 vCPUs (AMD EPYC), summing to 21 s.", "Together these used 9.1 vCPU-minutes."]}}